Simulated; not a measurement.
{"series": "The resistance of the (21-34) twin boundary in hcp conductors", "what_changes": "the conductor, and with it any crystal structure and the boundary's lowest form, such as which element lies on its plane", "about": "These values are gathered from the members' own records, and the series may have further members that aren't given here. A pair of members is compared in the methods that have both. The methods disagree on it if two put it in opposite orders, each by more than any stated margin, and it's otherwise too close to tell if one is within that margin. Signs are counted likewise. A percentage is null where the mean size is within the margin. Agreement between methods doesn't show that they're right.", "quantities": [{"quantity": "the specific resistance at 300 K, in fΩ m²", "methods_and_checks": [{"for": ["Co (hcp)"], "about": "The resistance leaves out the perfect crystals' ballistic one. In a magnet each spin's resistance is found alone, and the two are combined in parallel. This method missed its lab check. As a share of what measured polycrystals show for each boundary crossed, which is itself uncertain by up to twofold, the median resistance of clean coincidence boundaries was about 90% in Al, 20% in Cu and 20% in Ni. Against less certain measurements it was about 50% in Au and 80% in Mo. Aluminium's coherent twin resisted 9 times as much as in its one measurement, in each of two programs. Earlier studies by this method missed too, as real boundaries in bulk metals resisted more than the calculated ones."}, {"for": ["Hf (hcp)", "Os (hcp)", "Re (hcp)"], "about": "Landauer transmission from plane-wave DFT, in r²SCAN, PBEsol, LAK (the meta-GGA of Lebeda, Aschebrock and Kümmel) and PBEsol+SOC (with spin–orbit coupling), across one flat, ordered boundary that r²SCAN relaxed from potentials' proposals. The resistance leaves out the perfect crystals' ballistic one. This method missed its lab check. As a share of what measured polycrystals show for each boundary crossed, which is itself uncertain by up to twofold, the median resistance of clean coincidence boundaries was about 90% in Al, 20% in Cu and 20% in Ni. Against less certain measurements it was about 50% in Au and 80% in Mo. Aluminium's coherent twin resisted 9 times as much as in its one measurement, in each of two programs. Earlier studies by this method missed too, as real boundaries in bulk metals resisted more than the calculated ones."}, {"for": ["Ru (hcp)", "Zr (hcp)"], "about": "Landauer transmission from plane-wave DFT, in r²SCAN, PBEsol and LAK (the meta-GGA of Lebeda, Aschebrock and Kümmel), across one flat, ordered boundary that r²SCAN relaxed from potentials' proposals. The resistance leaves out the perfect crystals' ballistic one. This method missed its lab check. As a share of what measured polycrystals show for each boundary crossed, which is itself uncertain by up to twofold, the median resistance of clean coincidence boundaries was about 90% in Al, 20% in Cu and 20% in Ni. Against less certain measurements it was about 50% in Au and 80% in Mo. Aluminium's coherent twin resisted 9 times as much as in its one measurement, in each of two programs. Earlier studies by this method missed too, as real boundaries in bulk metals resisted more than the calculated ones."}, {"for": ["Ti (hcp)"], "about": "Landauer transmission from plane-wave DFT, in r²SCAN, PBEsol and LDA, across one flat, ordered boundary that r²SCAN relaxed from potentials' proposals. The resistance leaves out the perfect crystals' ballistic one. This method missed its lab check. As a share of what measured polycrystals show for each boundary crossed, which is itself uncertain by up to twofold, the median resistance of clean coincidence boundaries was about 90% in Al, 20% in Cu and 20% in Ni. Against less certain measurements it was about 50% in Au and 80% in Mo. Aluminium's coherent twin resisted 9 times as much as in its one measurement, in each of two programs. Earlier studies by this method missed too, as real boundaries in bulk metals resisted more than the calculated ones."}], "members": [{"member": "Co (hcp)"}, {"member": "Hf (hcp)", "r²SCAN": 2.08, "PBEsol": 2.07, "LAK": 2.08, "PBEsol+SOC": 2.03}, {"member": "Os (hcp)", "note": "In the transmission's longer slab r²SCAN leaves a force of 0.14 eV/Å on a relaxed atom.", "r²SCAN": 0.896, "PBEsol": 0.885, "LAK": 0.945, "PBEsol+SOC": 0.915}, {"member": "Re (hcp)", "note": "In the transmission's longer slab r²SCAN leaves a force of 0.10 eV/Å on a relaxed atom.", "r²SCAN": 1.11, "PBEsol": 1.06, "LAK": 1.23, "PBEsol+SOC": 1.49}, {"member": "Ru (hcp)", "r²SCAN": 0.632, "PBEsol": 0.635, "LAK": 0.635}, {"member": "Ti (hcp)", "note": "In PBEsol and LDA: the program warned of lost moment.", "r²SCAN": 2.22, "PBEsol": 1.97, "LDA": 1.97}, {"member": "Zr (hcp)", "note": "The bicrystal in which it was searched was distorted even in its grains' middles, so thicker grains may have another form.", "r²SCAN": 2.56, "PBEsol": 2.64, "LAK": 2.51}]}]}